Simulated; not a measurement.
{"formula": "Zn2Cr5(PO4)6", "space_group": "P-1", "property": "magnetic ground state among collinear orders", "method": {"name": "r²SCAN+U (U = 1 eV on Cr)", "program": "dft", "known_error": "On oxides and halides with a U in our tests, it told rightly whether a magnet has a net moment or is an antiferromagnet in 158 of 184, missed measured ordered moments by 0.3 μB on average, and gave an order to 10 of 11 that really have none. Its competing phases and elements may have used any of our builds. Put on one zero, their energies agreed within 0.13 meV per atom in nine of ten, but about one magnetic run in fifty ended in another state."}, "notes": ["The moments are spins alone, and a site's is that within a sphere whose radius is about 0.4 of its atom's shortest bond.", "A label such as Cr1 counts that element's sites, in the structure's order.", "In our tests on oxides, the gap in r²SCAN with a U missed measured ones by 0.5 eV on average, and was about as often too wide as too narrow."], "caution": "Some of these results are doubtful; see the notes after them.", "structure": {"cell": {"a": 6.3, "b": 7.856, "c": 9.326, "alpha": 105.62, "beta": 107.24, "gamma": 101.9}, "sites": [["Zn", "2i", 0.2944, 0.8082, 0.3012], ["Cr", "1a", 0, 0, 0], ["Cr", "2i", 0.0433, 0.7119, 0.522], ["Cr", "2i", 0.3793, 0.4555, 0.1066], ["P", "2i", 0.0986, 0.5993, 0.8348], ["P", "2i", 0.2216, 0.1486, 0.762], ["P", "2i", 0.4007, 0.2356, 0.3702], ["O", "2i", 0.0157, 0.1926, 0.6552], ["O", "2i", 0.0769, 0.5513, 0.6568], ["O", "2i", 0.1273, 0.7977, 0.9172], ["O", "2i", 0.1184, 0.5294, 0.1579], ["O", "2i", 0.2029, 0.9473, 0.6959], ["O", "2i", 0.2161, 0.1987, 0.9346], ["O", "2i", 0.2542, 0.2946, 0.4655], ["O", "2i", 0.2889, 0.0319, 0.2554], ["O", "2i", 0.316, 0.5453, 0.92], ["O", "2i", 0.3581, 0.7419, 0.502], ["O", "2i", 0.4424, 0.3567, 0.2729], ["O", "2i", 0.4547, 0.2711, 0.7684]], "relaxed_in": "r²SCAN+U (U = 1 eV on Cr)", "starting_structure": "a calculated one from the Materials Project"}, "values": {"magnetic_order": "antiferromagnetic", "kind_of_order_is_decided_in_this_method": true, "net_moment_μB_per_formula_unit": 0.0, "site_moments_μB": {"Cr1": [3.12, -3.12], "Cr2": [2.37, -2.37], "Cr3": [2.35, -2.35]}, "list_of_orders": [{"order": "the ground state's order (spins opposed in all of the Cr3–Cr3 pairs at 3.00 Å, none of the Cr2–Cr2 pairs at 3.15 Å, all of the Cr1–Cr3 pairs at 3.56 Å and all of the Cr2–Cr3 pairs at 4.39 Å)", "energy_meV_per_magnetic_atom": -7.0}, {"order": "spins opposed in all of the Cr3–Cr3 pairs at 3.00 Å, all of the Cr2–Cr2 pairs at 3.15 Å, all of the Cr1–Cr3 pairs at 3.56 Å and all of the Cr2–Cr3 pairs at 4.39 Å", "energy_meV_per_magnetic_atom": -6.6}, {"order": "spins opposed in all of the Cr3–Cr3 pairs at 3.00 Å, none of the Cr2–Cr2 pairs at 3.15 Å, all of the Cr1–Cr3 pairs at 3.56 Å and none of the Cr2–Cr3 pairs at 4.39 Å", "energy_meV_per_magnetic_atom": -6.1}, {"order": "parallel spins", "energy_meV_per_magnetic_atom": 0}]}, "ground_state": {"method": "r²SCAN+U", "program": "dft", "energy_above_hull_meV_per_atom": 0}, "notes_on_the_results": {"notes": ["By their coarse meshes of k-points, the list's energies can be several meV off.", "Spins are opposed in all of the Cr3–Cr3 pairs at 2.98 Å and in none of the Cr2–Cr2 pairs at 3.15 Å.", "This is the lowest state found from 38 collinear starts. The list's distances and energies, per Cr, are from rougher runs with fewer k-points, on the structure relaxed from parallel spins. With the two compared states relaxed and with the full k-points, this state lies 7.5 meV per Cr below parallel spins. The list leaves out further states, from −5.9 up.", "The electrons with a U may settle in several states, and this is the lowest that a search found in this cell."]}}